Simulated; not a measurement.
{"formula": "ZrNiAs2", "space_group": "P4/nmm", "property": "orbital make-up of the electronic states", "method": {"name": "r²SCAN, with Löwdin's projections of the states", "program": "our DFT code", "known_error": "In our tests on 61 crystals, our DFT code and VASP agreed within 0.05 eV on a centre and 1 point on a share nine times in ten, but another choice of orbitals often changes a share by 10 to 60% of itself, and typically moves a centre by 0.1 eV, or by 0.3 for an early metal's d and 0.7 for a metal's p."}, "notes": ["Our DFT code projects the states on free atoms' orbitals, made orthogonal by Löwdin's method, and our own script averages over energy, so counts and shares are approximate.", "A shell's centre is the mean energy of the middle 80% of its filled states, over all its element's atoms, and its marks are the means around their 10% and 90% points. Its count includes its share of the bonds, so a formally empty shell has one too.", "Energies are from the Fermi level, and states are counted down to −12 eV, or −17 for Zr 4d, As 4s and As 4p. A shell may have gaps between its marks, so its centre is a mean and needn't be a level. Weight in a distant band can pull a mark far out, and the centre too.", "Densities of states are of both spins, and are converged to about 5%, except beside narrow peaks and in dips. Those at the Fermi level are averaged over about 0.1 eV, so beside a steep edge they take in its tail.", "The rest of the states lies in shells that aren't named, such as most elements' outer s, or in no orbital, as between the atoms. Most metals' empty p shells aren't projected on, so their neighbours' counts and shares take in part of that weight."], "structure": {"origin_choice": 2, "cell": {"a": 3.8, "c": 9.01}, "sites": [["Zr", "2c", 0.25, 0.25, 0.2621], ["Ni", "2a", 0.75, 0.25, 0], ["As", "2b", 0.75, 0.25, 0.5], ["As", "2c", 0.25, 0.25, 0.843]], "relaxed_in": "r²SCAN", "starting_structure": "a calculated one from the Alexandria database"}, "values": {"filled_shells": {"Zr 4d": {"electrons_per_atom": 3.1, "centre_eV": -3.06, "lower_mark_eV": -8.6, "upper_mark_eV": -0.5}, "Ni 3d": {"electrons_per_atom": 8.9, "centre_eV": -1.97, "lower_mark_eV": -4.0, "upper_mark_eV": -0.5}, "As 4s": {"electrons_per_atom": 1.6, "centre_eV": -11.89, "lower_mark_eV": -13.8, "upper_mark_eV": -6.4}, "As 4p": {"electrons_per_atom": 3.6, "centre_eV": -4.38, "lower_mark_eV": -7.3, "upper_mark_eV": -1.6}}, "states_at_the_fermi_level_per_eV_per_atom": 0.32, "mean_states_per_eV_per_atom_in_ranges_from_the_fermi_level": {"−1.5 to 0 eV": 0.79, "−0.3 to 0 eV": 0.78, "0 to 0.3 eV": 0.27, "0 to 1.5 eV": 0.35}, "shares_at_the_fermi_level_percent": {"Ni 3d": 32, "As 4p": 32, "Zr 4d": 26, "As 4s": 4, "the rest": 5}, "states_at_the_fermi_level_per_eV_per_atom_of_its_element": {"Zr 4d": 0.33, "Ni 3d": 0.41, "As 4s": 0.028, "As 4p": 0.2}}, "ground_state": {"method": "r²SCAN", "program": "our DFT code", "energy_above_hull_meV_per_atom": 27, "magnetic_order": "none"}, "notes_on_the_results": {"notes": ["Within 1.5 eV of the Fermi level the density of states, per eV and atom and averaged over about 0.1 eV, is highest (1.42) at the lower end of that range. Within 1.5 eV of the Fermi level it is lowest (0.20) at +0.40 eV."]}, "run_times": {"this_property": ["Our DFT code, r²SCAN single point with density of states (8 atoms, 324 k-points, 2,312-point k-mesh for the density of states): 15 s on 16 vCPUs (AMD EPYC)."]}}